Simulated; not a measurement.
{"formula": "Ba2PdGa4Ge3", "space_group": "P-4m2", "property": "relaxed structure and formation energy", "method": {"name": "r²SCAN", "program": "dft", "known_error": "On alloys and other crystals with few anions or none in our tests, it missed measured formation enthalpies by 0.05 eV per atom and volumes by 1.5% on average. Its competing phases and elements may have used any of our builds. Put on one zero, their energies agreed within 0.13 meV per atom in nine of ten, but about one magnetic run in fifty ended in another state."}, "notes": ["A learned potential took the relaxation's first steps, and DFT finished it. No distortion of lower symmetry was looked for, except any that an order of spins or orbitals brings, so the crystal may be unstable against one.", "The hull is built from a list of measured and predicted phases of these elements, in the same method. Most of those were relaxed by a learned potential and then loosely by DFT, which in a few left the potential's cell as it was.", "In our tests the cohesive energies of 22 transition metals missed by 0.4 eV per atom on average, and a compound carries its elements' errors in proportion.", "The states at the Fermi level are averaged over about 0.1 eV.", "A label such as Ga1 counts that element's sites, in the structure's order.", "Our list of phases has no other structure of this formula, so none was compared."], "structure": {"cell": {"a": 4.615, "c": 10.536}, "sites": [["Ba", "2g", 0, 0.5, 0.2476], ["Pd", "1a", 0, 0, 0], ["Ga", "1c", 0.5, 0.5, 0.5], ["Ga", "1d", 0, 0, 0.5], ["Ga", "2g", 0, 0.5, 0.884], ["Ge", "1b", 0.5, 0.5, 0], ["Ge", "2g", 0, 0.5, 0.6282]], "relaxed_in": "r²SCAN", "before_relaxation": {"source": "a calculated one from the Alexandria database", "space_group": "P-4m2", "cell": {"a": 4.68, "c": 10.591}, "sites": [["Ba", "2g", 0, 0.5, 0.2465], ["Pd", "1a", 0, 0, 0], ["Ga", "1c", 0.5, 0.5, 0.5], ["Ga", "1d", 0, 0, 0.5], ["Ga", "2g", 0, 0.5, 0.8863], ["Ge", "1b", 0.5, 0.5, 0], ["Ge", "2g", 0, 0.5, 0.63]]}}, "values": {"formation_energy_eV_per_atom": -0.485, "energy_above_hull_meV_per_atom": 85, "cohesive_energy_eV_per_atom": 3.6, "band_gap_eV": 0.0, "states_at_fermi_level_per_eV_per_atom": 0.32, "unenhanced_sommerfeld_coefficient_mJ_per_K2_per_mol_of_atoms": 0.76, "density_g_per_cm3": 6.5, "volume_Å3_per_atom": 22.44, "magnetic_order": "none", "dimensions_of_bonding": 3, "is_polar": false, "nearest_neighbours_Å": {"Ga–Ge": 2.61, "Pd–Ga": 2.61, "Ba–Pd": 3.48}, "neighbours": {"Ba": "2 Pd at 3.48 Å, 6 Ge (2 at 3.48 and 4 at 3.52 Å) and 8 Ga (4 at 3.52 and 4 at 3.55 Å) [1 more Ge at 4.01 Å]", "Pd": "4 Ga at 2.61 Å, 4 Ge at 3.26 Å and 4 Ba at 3.48 Å", "Ga1 and Ga2": "4 Ge at 2.67 Å, 4 Ga at 3.26 Å and 4 Ba at 3.52 Å", "Ga3": "2 Pd at 2.61 Å, 3 Ge (2 at 2.61 and 1 at 2.70 Å) and 4 Ba at 3.55 Å", "Ge1": "4 Ga at 2.61 Å, 4 Pd at 3.26 Å and 4 Ba at 3.48 Å", "Ge2": "5 Ga (4 at 2.67 and 1 at 2.70 Å) and 4 Ba at 3.52 Å [1 more Ba at 4.01 Å]"}, "lowest_mixture_of_other_formulas": [{"formula": "BaGa2Ge2", "space_group": "Pnma", "share_of_atoms": 0.5, "formation_energy_eV_per_atom": -0.49, "structure_is_by_analogy": true}, {"formula": "BaGaGe", "space_group": "P6_3/mmc", "share_of_atoms": 0.3, "formation_energy_eV_per_atom": -0.647, "structure_is_from": "the Materials Project"}, {"formula": "PdGa", "space_group": "P2_13", "share_of_atoms": 0.2, "formation_energy_eV_per_atom": -0.656, "structure_is_from": "the Materials Project"}], "energy_above_that_mixture_meV_per_atom": 85}, "notes_on_the_results": {"notes": ["The formation energy is relative to bcc Ba, fcc Pd (ferromagnetic in r²SCAN, unlike the real metal; the moments lower that metal by about 10 meV per Pd atom), α-Ga and diamond Ge.", "No moments survive from a start with parallel spins."]}, "run_times": {"relaxation_and_ground_state": ["The learned potential PET-MAD, first guess at the structure, which DFT may not use (10 atoms): 11 s on 4 vCPUs (AMD EPYC).", "r²SCAN single point, 4 runs (10 atoms): from 9 s (144 k-points, light settings) to 21 s (384 k-points) on 4 vCPUs (AMD EPYC), summing to 58 s.", "r²SCAN relaxation, 2 runs (10 atoms): 13 s (192 k-points, 6 steps) and 13 s (384 k-points, 4 steps) on 16 vCPUs (AMD EPYC).", "r²SCAN single point with band energies (10 atoms, 196 k-points, bands at 121 k-points): 19 s on 16 vCPUs (AMD EPYC).", "Together these used 17 vCPU-minutes."]}}